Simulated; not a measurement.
{"formula": "SrVHTeO6", "space_group": "P2_1/c", "property": "surface energy and band edges", "of": {"face": "(0 0 1)", "termination": "O, with O at 0.50 Å and Sr at 0.92 Å beneath it as cut"}, "method": {"name": "r²SCAN on a slab, with HSE06 for the band edges that are marked so", "program": "dft", "known_error": "In our tests on ten faces, ionisation energies were on average 0.4 eV off in HSE06 and 0.8 in r²SCAN, and up to 1.1 and 1.7 too low (MgO), and seven faces' affinities 0.3 and 0.4 eV off on average, and up to 0.9 and 1.2; the surface energy is untested."}, "notes": ["The band edges are the crystal's own, and leave out the face's states in the gap.", "The cut breaks 8.3 Sr–O (2.51 to 2.59 Å) bonds per nm², for the two new faces together.", "The slab is bare and stoichiometric. A learned potential (PET-OMat) chose its cut and starting positions, from which r²SCAN relaxed it, with its middle held. A reconstruction may have been missed.", "The values leave out spin–orbit coupling.", "The remaining notes are on the crystal's structure and ground state.", "In our tests on thirteen oxides of pentavalent V, the gap in r²SCAN was from 13% narrower than the measured one to 30% wider, and more often wider."], "structure": {"cell": {"a": 7.011, "b": 6.848, "c": 12.049, "beta": 101.08}, "sites": [["Sr", "4e", 0.0958, 0.0201, 0.3377], ["V", "4e", 0.3429, 0.1605, 0.6407], ["H", "4e", 0.0844, 0.5409, 0.4075], ["Te", "4e", 0.3055, 0.6592, 0.5784], ["O", "4e", 0.0855, 0.6377, 0.641], ["O", "4e", 0.1648, 0.661, 0.4224], ["O", "4e", 0.2109, 0.1922, 0.7399], ["O", "4e", 0.22, 0.5178, 0.0516], ["O", "4e", 0.3487, 0.1239, 0.0591], ["O", "4e", 0.4371, 0.5751, 0.8024]], "relaxed_in": "r²SCAN", "starting_structure": "a calculated one from the Materials Cloud three-dimensional crystals database, as copied in the data set Massive Atomic Diversity", "slab": {"atoms": 80, "thickness_A": 23.6, "surface_cell": {"a": 6.85, "b": 7.01, "gamma": 90.0}}}, "values": {"surface_energy_J_per_m2": 0.39, "ionisation_energy_eV": 7.1, "electron_affinity_eV": 3.44, "ionisation_energy_hse06_eV": 7.68, "electron_affinity_hse06_eV": 3.0, "gap_at_face_eV": 3.56, "filled_surface_states_above_valence_top_eV": 0.1, "tensile_surface_stress_averaged_over_directions_N_per_m": 0.6, "outer_atoms_move_out_from_slab_middle_A": {"O": 0.07}}, "ground_state": {"method": "r²SCAN", "program": "dft", "energy_above_hull_meV_per_atom": 0, "magnetic_order": "none"}, "notes_on_the_results": {"notes": ["Another cut of this face gives 0.43 J/m²."]}, "run_times": {"this_property": ["The learned potential PET-OMat, first guess at the structure, which DFT may not use (40 atoms): 16 s on 4 vCPUs (AMD EPYC).", "The learned potential PET-OMat, screening and relaxations of candidate slabs, 4 runs: from 4.9 min (at most 128 atoms, 1 face) to 20 min (at most 128 atoms, 12 faces) on 16 vCPUs (AMD EPYC), summing to 40 min.", "r²SCAN relaxation in a fixed cell, 10 runs (cell with vacuum): from 25 s (40 atoms, 9 k-points, 7 steps) to 2.8 min (120 atoms, 6 k-points, 6 steps) on 16 vCPUs (Intel Xeon), summing to 15 min.", "r²SCAN single point, 16 runs: from 9 s (40 atoms, 24 k-points) to 2.1 min (120 atoms, 6 k-points, cell with vacuum) on 16 vCPUs (Intel Xeon), summing to 9.4 min.", "r²SCAN single point, 2 runs (40 atoms, 4 k-points, cell with vacuum): 28 to 29 s each on 4 vCPUs (Intel Xeon).", "r²SCAN single point with band energies, 5 runs (cell with vacuum): from 67 s (80 atoms, 9 k-points, bands at 20 k-points) to 3.1 min (120 atoms, 6 k-points, bands at 14 k-points) on 16 vCPUs (Intel Xeon), summing to 10 min.", "r²SCAN single point with band energies, 2 runs (40 atoms, 12 k-points, bands at 1 k-point): 27 s each on 4 vCPUs (Intel Xeon).", "HSE06 single point with band energies (40 atoms, 12 k-points, bands at 3 k-points): 53 s on 16 vCPUs (Intel Xeon).", "HSE06 single point, 5 runs (cell with vacuum): from 68 s (40 atoms, 4 k-points) to 2.0 min (80 atoms, 2 k-points) on 16 vCPUs (Intel Xeon), summing to 7.2 min.", "Together these used 22 vCPU-hours.", "These runs were for 5 cuts of its faces together."]}}